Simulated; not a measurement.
{"formula": "Al2TeSe2", "space_group": "I4_1md", "property": "point defect", "of": {"defect": "Te on Al's site"}, "method": {"name": "DD-RSH-CAM supercell at one k-point, with the atoms held where r²SCAN+rVV10 left them after a search in PBEsol, and corrected for its size", "program": "VASP 6.6.1, with our DFT code for the band gap and the permittivities, our DFT code for the search for higher spins, and pydefect 0.10.1 for the correction"}, "notes": ["Charges from +3 to −3 were calculated, in a supercell of 50 atoms whose images lie 10.7 Å apart. There, at one mean-value k-point, away from Γ, VASP relaxed 30 defect structures with PBEsol, and then, with r²SCAN+rVV10, the best at each charge that the defect held. A relaxation stops, often at its first step in the second functional, once it is predicted to gain under 4 meV more in the first or 8 meV in the second, and that gain is counted. One that runs out of steps may have up to 50 meV left. The size correction (after Kumagai and Oba) uses a static permittivity of 6.8 to 8.1 by axis.", "Only the nearest neighbours are listed, so longer bonds may be left out.", "The remaining notes are on the crystal's structure and ground state.", "The gap in r²SCAN+rVV10 is typically 20 to 30% too narrow, by our tests.", "With spin–orbit coupling a gap in r²SCAN+rVV10 is usually too narrow, so it needn't be nearer the real one than the gap without."], "caution": "Some of these results are doubtful; see the notes after them.", "values": {"host_band_gap_eV": 3.78, "stable_charges": [3, 2, 1, 0, -1, -3], "transition_levels": [{"charges": "+3/+2", "above_valence_band_eV": null, "below_conduction_band_eV": null}, {"charges": "+2/+1", "above_valence_band_eV": null, "below_conduction_band_eV": null}, {"charges": "+1/0", "above_valence_band_eV": 1.08, "below_conduction_band_eV": 2.7}, {"charges": "0/-1", "above_valence_band_eV": 1.37, "below_conduction_band_eV": 2.41}, {"charges": "-1/-3", "above_valence_band_eV": 2.29, "below_conduction_band_eV": 1.49}]}, "structure": {"cell": {"a": 7.27, "c": 10.669}, "sites": [["Al", "8b", 0, 0.2213, 0], ["Te", "4a", 0, 0, 0.6017], ["Se", "8b", 0, 0.25, 0.2249]], "relaxed_in": "r²SCAN+rVV10", "starting_structure": "a calculated one, made by putting other elements into a structure from the Materials Project or the Crystallography Open Database and relaxing it with the learned potential PET-OMat"}, "ground_state": {"method": "r²SCAN+rVV10", "program": "our DFT code", "energy_above_hull_meV_per_atom": 0, "magnetic_order": "none"}, "notes_on_the_results": {"notes": ["VASP then ran DD-RSH-CAM on eight of the defect's structures and on the perfect cell, with the atoms held. Those are the states that were stable in r²SCAN or might become so, and the hybrid hasn't tested any other charge. The valence-band top is the perfect cell's highest level, moved by r²SCAN's step from its k-point to the true top, and the gap of 3.8 eV is DD-RSH-CAM's by our DFT code. These values leave out spin–orbit coupling, which narrows the ground state's gap by 0.12 eV. DD-RSH-CAM's share of exact exchange falls from 100% at short range to 18% at long range, which is the inverse of the crystal's electronic permittivity, and is half way between at 0.4 Å.", "As the Fermi level rises through the gap, the defect's charge goes from +3 to +2, then +1, then 0, then −1, then −3. (+1/0) lies 1.08 eV above the valence-band top and 2.70 eV below the conduction-band bottom. (0/−1) lies 1.37 eV above the valence-band top and 2.41 eV below the conduction-band bottom. (−1/−3) lies 2.29 eV above the valence-band top and 1.49 eV below the conduction-band bottom. It takes more than one electron at once (negative U), and there the charge −2 lies 0.16 eV higher.", "Counting from the valence-band top, the study from r²SCAN+rVV10's energies, in HSE06's gap of 3.3 eV, has (+1/0) unsettled at 0.70 eV; (0/−1) at 1.36 eV; (−1/−3) at 2.01 eV. That puts (0/−1) 1.93 eV and (−1/−3) 1.28 eV below HSE06's conduction-band bottom. That study's energy at a charge of 0 isn't plain r²SCAN's, whose self-interaction tends to spread a carrier. The trapped hole's energy is taken from its orbital, as calculated in the same structure without that carrier.", "At a charge of +3, it has 3 Se at 2.57 to 2.74 Å, where Al had 3 Se at 2.41 to 2.44 Å and 1 Te at 2.57 Å (of which 1 Te is now 3.35 Å away), and lies 0.3 Å off the site, and 2 Te atoms have moved 0.8 Å off their sites, and two Te have formed a bond of 2.85 Å. At a charge of +2, with one unpaired electron and 83% of the atoms' spin on one Te and one Se, it has 3 Se at 2.56 to 3.11 Å, where Al had 3 Se at 2.41 to 2.44 Å and 1 Te at 2.57 Å (of which 1 Te is now 3.39 Å away), and lies 0.5 Å off the site, and one Te atom has moved 1.0 Å away from the defect's site, and two Te have formed a bond of 2.78 Å. At a charge of +1, it has 3 Se at 2.77 to 3.09 Å and 2 Te at 2.85 to 3.32 Å, where Al had 3 Se at 2.41 to 2.44 Å and 1 Te at 2.57 Å, and lies 0.7 Å off the site, and 2 Te atoms have moved 0.8 Å off their sites. At a charge of 0, with one unpaired electron and 83% of the atoms' spin on one Te and one Se, it has 3 Se at 2.72 to 3.18 Å, 1 Te at 2.80 Å and 1 Al at 3.27 Å, where Al had 3 Se at 2.41 to 2.44 Å and 1 Te at 2.57 Å, and lies 0.8 Å off the site, and one Te atom has moved 0.9 Å away from the defect's site. At a charge of −1, it has 2 Se at 2.71 to 3.04 Å, 1 Te at 2.79 Å and 1 Al at 2.90 Å, where Al had 3 Se at 2.41 to 2.44 Å and 1 Te at 2.57 Å (of which 1 Se is now 3.66 Å away), and lies 1.1 Å off the site, and one Te atom has moved 1.0 Å away from the defect's site.", "Where a closed shell's last filled and first empty orbitals lay close in energy and were at least partly localised, our DFT code relaxed it in r²SCAN+rVV10 both without spin and as a triplet. For the charge of +3, where they lay 0.80 eV apart, the triplet lies 0.72 eV higher than the closed shell once the spread carriers have moved with the band edges (0.42 eV higher before). Our DFT code then ran DD-RSH-CAM on both spins, each held at its own structure in r²SCAN+rVV10. In DD-RSH-CAM the triplet at +3 is 0.74 eV higher than the closed shell. At the closed shell's structure instead, the triplet puts a carrier into a band. No state with opposed spins and no net moment was sought.", "At a charge of +3, DD-RSH-CAM leaves a force of 0.9 eV/Å, net of any in the perfect cell, on an atom, so that state might gain up to some tenths of an eV by relaxing. With self-interaction taken out, the study in r²SCAN traps a hole 1.36 eV from the valence-band top, at a charge of 0. Methods can differ by half an eV or more on such a carrier, even on one structure.", "At a charge of +3 at least one starting structure didn't settle, or rearranged the whole cell, and is left out. That near the valence-band top, and at so high a charge, (+3/+2) may not lie in the gap at all, given the error of the correction for the cell's size.", "At one or more charges, the potentials at the distant atoms, on which the correction for the supercell's size is aligned, disagree among themselves. So that correction is unusually uncertain there, and the values that it's likeliest to spoil aren't given."], "on_the_method": {"known_error": "This sort of defect wasn't checked systematically, but donors' levels deeper than 0.1 eV were 0.4 eV from measured ones on average, and anion vacancies' 0.2 eV."}}, "run_times": {"this_property": ["Our DFT code, r²SCAN DFPT permittivity and Born charges with their ground state (10 atoms, 75 k-points, further k-points of its own for the field's response): 16 s on 16 vCPUs (AMD EPYC).", "Our DFT code, RPA@r²SCAN dielectric matrix at one q-point with its ground state (10 atoms, 4 k-points, 1,176 empty bands, 150 eV screening cutoff): 37 s on 16 vCPUs (AMD EPYC).", "Our DFT code, DD-RSH-CAM single point (10 atoms, 75 k-points): 61 s on 16 vCPUs (Intel Xeon 6975P-C).", "Our DFT code, DD-RSH-CAM's screened stand-in single point with band energies (10 atoms, 75 k-points, bands at 2 k-points): 2.0 min on 16 vCPUs (Intel Xeon).", "Our DFT code, r²SCAN single point, 2 runs (10 atoms): 10 s (75 k-points) and 13 s (5×5×5 k-mesh) on 4 vCPUs (AMD EPYC).", "Our DFT code, r²SCAN single point with band energies, 2 runs (10 atoms, 75 k-points): 21 s (bands at 43 k-points) and 21 s (bands at 28 k-points) on 4 vCPUs (AMD EPYC).", "Our DFT code, HSE06 single point with band energies (10 atoms, 75 k-points, bands at 2 k-points): 1.7 min on 16 vCPUs (Intel Xeon).", "Our DFT code, r²SCAN single point with band energies (10 atoms, 75 k-points, bands at 4 k-points): 13 s on 4 vCPUs (Intel Xeon).", "Our DFT code, r²SCAN DFPT Γ-point phonons, permittivity and Born charges with their ground state (10 atoms, 75 k-points, further k-points of its own for the field's response): 65 s on 16 vCPUs (Intel Xeon).", "pydefect, finite-size charge corrections, 49 runs: 1 to 4 s each on 4 vCPUs, summing to 1.9 min.", "Our DFT code, r²SCAN+rVV10 relaxation of a supercell's atoms, to compare its spins, 2 runs (50 atoms, 1 k-point): 92 s (5 steps) and 14 min (spin-polarised, 6 steps) on 4 vCPUs (Intel Xeon).", "Our DFT code, DD-RSH-CAM single point of a supercell, to compare its spins, 3 runs (50 atoms, 1 k-point): from 88 s to 4.9 min (spin-polarised) on 4 vCPUs (Intel Xeon), summing to 11 min.", "Its runs, timed or not, include those on the perfect crystal, and the semilocal search for the defect's structures."]}}